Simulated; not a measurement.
{"film": "Cu", "face": "Cu(111)", "precursor": "[Cu(iPr-amd)]2", "co_reactants": ["H2"], "abbreviations": {"HiPr-amd": "N,N'-diisopropylacetamidine, C8H18N2", "iPr-amd": "N,N'-diisopropylacetamidinate, C8H17N2"}, "about": "A calculated cycle of thermal atomic layer deposition (ALD), in growth on one face of the film itself, so it says nothing of nucleation on another material. Its values are calculated, and use a measurement only where they say so. The precursor and the process may never have been tried, and volatility wasn't calculated. * marks an adsorbed species, (g) a gas and (s) a solid. Formulas show which atoms are joined, and no multiple bonds.", "caveat": "In rev-vdW-DF2's tests of this slab with Cl, CO and an adatom, a finer k-mesh than the energies' moved an energy of adsorption by up to 0.02 eV (1.4%), a wider cell (where the site was the same) by 0.03 eV (2.2%), and more held layers by 0.04 eV (3.0%), where the percentages are of those energies' mean size.", "series": ["Thermal ALD on Cu(111) with H2, in which the metal's precursor changes", "Thermal ALD on Cu(111) from [Cu(iPr-amd)]2, in which the co-reactant changes", "Thermal ALD from [Cu(iPr-amd)]2 and H2, in which the film or its face changes"], "conditions": "[Cu(iPr-amd)]2 at 10 Pa for 2 s, then H2 at 100 Pa for 10 s, each followed by 5 s in vacuum. Single Cu(iPr-amd) units are in equilibrium with larger molecules, which are taken to land as such units with no barrier.", "method": {"slab": "The slab was cut from the crystal at rev-vdW-DF2's lattice (a = 3.608 Å), and is 6.2 Å thick, with its lowest 50% of atoms held.", "dft": "Plane-wave PAW DFT in our DFT code. Each adsorbed fragment and each step was calculated alone on a slab about 11 to 14 Å wide. Learned potentials proposed poses and paths, and rev-vdW-DF2 gave the structures and the adsorbates' harmonic vibrations. r²SCAN+rVV10, optB88-vdW and RPBE are single points on those. optB88-vdW is close kin to rev-vdW-DF2, so their agreement shows little. RPBE has no dispersion, and can leave a molecule unbound on those structures, which acts as a false barrier to its landing, so its kinetics means little for bulky precursors.", "network": "The steps were listed by rule: the loss of each ligand, the scissions of small fragments, chosen transfers of H and of ligands, and the ways to volatile products. A step outside that list may be faster. A metal complex or silane that any of our cycles doses is taken only in the pose in which it lands, even where a step makes it on the face. Some have a form that is lower by 0.2 to about 2 eV, so such a step can be far too slow. A larger ligand breaks down only by the one or two routes that a rough search with the learned potential PET-MAD found easiest, and takes H in one order. That choice matters: for one Ru precursor, adding other cycles' carbon fragments cut the growth 7 to 600 times, and the precursor's own deposition thousands of times.", "rates": "Harmonic transition-state theory, on the adsorbates' own modes less a saddle's lowest, with those under 50 cm⁻¹ raised to that, and ideal gases with their full entropy. There's no tunnelling, and equivalent paths count once. Diffusion and a molecule's landing in its adsorbed state are assumed to have no barrier. An atom joins or leaves a solid, with no barrier, as a bare adatom. On a flat face a lone one usually lies well above the solid, so the last ligand may leave more easily at a real step or island. A metal atom can also do so with one of the face's O, as at a kink, and in a further run with one halogen. Either can give etching, which may or may not be real. Where DFT's layers of a compound film's own elements, or of Al or Zn, gather into islands, atoms also pass straight between those and the solids, which can speed etching as well as growth, though a step's values are a lone adatom's. Other atoms first have to leave theirs.", "simulation": "Our own mean-field rate equations, with 15 sites a nm² and nothing fitted to measurements, ran from the clean face for up to 100 cycles. Residues can go on building up for thousands, so even a growth that isn't marked as still changing may later fall, or stop. By-products never return, one with a metal, Si or B but no C or H leaves no faster than its vapour pressure in that functional allows (where it isn't also a reactant, and the calculated solids and 100 Pa of O2 can make it up; RPBE's is often many powers of ten above the others', and can give false etching), and the face keeps its structure. In a cycle, residues stay on top and block the face, and a solid that their chemical potentials favour is only noted. The precursor was also run by itself, on the steps that all its cycles on this face share, and once more with its metal's carbides, nitrides, oxides and phosphides free to grow and one atomic layer of the film within reach. Any carbon of its own can also become graphite, with no barrier, in a third such run, and in no other. In those three its own O, and its N except on a nitride, are crowded as its other fragments are. No other solid has a surface of its own, so the model can miss the growth of an oxide that ends a real window. The cycles ended sooner only where they repeated exactly, or were very slow to integrate. Any others are marked as still changing if their deposit varied by over 5% plus 0.005 atoms a nm² in the last 30, unless they swing. A swing's mean can depend on the time steps. Bare foreign adatoms that are under 1e-20 a site name no solid, unless the face also holds islands of them, or bare carbon chains.", "crowding": "A fragment's binding weakens as in DFT's layers of it, or of one with the same two or more atoms other than H, and steeply beyond the densest, which a small cell can make too sharp for a large ligand. Any other, and NH3, is raised by the layer's spreading pressure times its van der Waals footprint, and if it's volatile by at most its binding. Any attraction in DFT's layers is left out, unless single atoms gather into islands. A gas with a calculated vapour pressure counts as volatile above 1e-4 Pa, a sharp switch that can itself start or stop the growth. Only this cycle's own layers lend their curves, so another cycle on this face may crowd the same fragment differently. A molecule that may lie on top of the layer takes almost no room, so one that evaporates slowly can pile up past a layer. A metal complex's saddle is raised as its reactants are, and any other by the mean of its two sides. There are no hydrogen bonds between unlike species, so NH3 and H2O are hindered too much. In 5678 of our rev-vdW-DF2 calculations of a fragment or a saddle in a layer of another, made after this rule was chosen, the mean rise was 0.52 eV, and 0.80 eV by this rule, whose mean error was 0.50 eV (77% of the rises' mean size). 40% of those layers were of O, CO, Cl or F, and 75% on pure metals. A full layer can jam, since a step's products need their whole size in it, which can give a false lack of growth. Growth can be very sensitive to those sizes: making one residue 7% smaller cut one cycle's a hundredfold, and giving fragments that differ only in H their own sizes, in place of one, moved some onsets by over 200 K, in several functionals alike. The model also assumes that H crowds only H, that bare metal atoms crowd only each other, that a co-reactant's own O, N, halogen, Si, B, Al or Zn species crowd only each other (but for O beside a halide or oxide precursor), and that all the rest crowd each other. In DFT's layers those groups do crowd each other. The assumption stands in for a real layer's defects and for reactions on top of it, so the groups' amounts can add up to more than a real face holds. One further run has a single group. Where a layer was calculated in two cells, and its lone fragment binds more strongly in the wider one than in the narrower, that gain is left out, as is any smaller repulsion."}, "checks_against_measurements": ["This model missed our pass mark against published processes (70% of each outcome right, and temperatures within 50 K, better than guessing their median and 75% in order). So did an earlier version, whose cases guided its changes. It ran at its own doses, on flat faces, and is fitted to no case, but wasn't built blind to any. Growth counted, self-limited or not, at any temperature that the paper tried, unless one foreign solid stayed favoured. The figures are rev-vdW-DF2's. Its new cases are too few for a pass. Of 6 processes that grew the metal, it grew it in 3, but all of those are just old cases with one more dose. In 6 that grew an oxide or a nitride, it grew no metal, but nothing else either. For 7 precursors, its temperatures of decomposition were a mean 219 K from the published ones (42% of the absolute temperature; +162 K with its sign), or 120 K (23%; +40 K) if their carbon can become graphite, against 85 K for guessing their median. Many of the published ones are only upper bounds, and one is disputed. On the old cases, which are no test of the changes, it grew the metal in 19 of the 24 that did (RPBE in 4, and rev-vdW-DF2 in 2 if every adsorbate crowds every other), and wrongly in 3 of the 11 that didn't. It was off by 78 K (16%; +58 K) in 18 lowest reported temperatures of growth, against 47 K for guessing, and by 267 K (50%; +255 K) in 8 of decomposition, or 126 K (24%; +37 K) with graphite, against 86 K. Temperatures outside 50 to 650 °C count as those ends, and without graphite 9 of the 15 precursors didn't decompose below 650 °C. Most of the processes that grew the metal burn the ligands of Ru, Rh or Ir, and none confirms the model's growth from a chloride, or of a silicide or an aluminide.", "The model also missed our pass mark on published processes for Co, Cu, Ni, Pt, W and four nitrides, with no silicide or aluminide among them. They were listed beforehand, but the model was then changed after runs on closely related cycles, and a few weren't calculated. In rev-vdW-DF2 it grew the metal in 13 of 15 that did (7 if every adsorbate crowds every other, and 4 in RPBE), though two of those were only a Cu precursor's own decomposition. The count stayed at 13 until more of nitrogen's steps were added, which made it 14, but that came after these results had been seen, so the gain is no test. It grew the metal in just 2 of 12 more that had been set aside as poorer tests. It grew a conducting nitride in 2 of 10 that did, and only from 450 °C. Of 28 that gave an oxide, another nitride or nothing, it wrongly grew the conductor in 11 (4 with that crowding), and nothing in 14. With O₂ or O₃ as the only co-reactant, all 12 processes of Co, Cu, Ni and W really gave oxides, but it gave the metal in 7. It was off by a mean 122 K (23% of the absolute temperature; +89 K with its sign) in 11 lowest reported temperatures of growth, most of all on the nitrides, against 79 K for guessing their median. In 11 temperatures of decomposition, many only bounds and none on Cu or Ni, it was off by 264 K (51%; +264 K), or 135 K (26%; +84 K) with graphite, against 66 K. Those figures count as 650 °C the 2 that didn't grow below that, and the 7 that didn't decompose (1 with graphite).", "Against the tabulated enthalpies of 26 whole reactions of 12 precursors (halides, carbonyls and RuO₄), for each molecule of precursor, the mean absolute error was 1.57 eV (47% of the mean size) in rev-vdW-DF2, 1.59 (47%) in r²SCAN+rVV10, 1.94 (57%) in optB88-vdW and 1.76 (52%) in RPBE. Every one was too far uphill in every method, so the methods' spread doesn't show this error. VASP repeated three of them in all but RPBE, and was a further 0.05 to 0.36 eV uphill (2% to 13% of the error). In rev-vdW-DF2, 93 differences between them of over 0.3 eV (5.1 on average) were 15% off, and 95% had the right sign. So rev-vdW-DF2 missed our pass mark (0.5 eV and 15%). For 3 that burn two precursors' ligands, the mean absolute error was 5.53 eV (8.9% of the mean size) in rev-vdW-DF2, 4.46 (7.1%) in r²SCAN+rVV10, 5.67 (9.1%) in optB88-vdW and 4.88 (7.8%) in RPBE. So rev-vdW-DF2 missed our pass mark (the same).", "Against 15 barriers of small molecules on Ru, Rh, Ir and NiAl, derived from measurements (three are those of functionals that match molecular beams, one of them RPBE), the mean absolute error was 0.41 eV (46% of the mean size) in rev-vdW-DF2, 0.50 (55%) in r²SCAN+rVV10, 0.35 (39%) in optB88-vdW and 0.16 (18%) in RPBE. On average rev-vdW-DF2 put the 7 from the gas 0.56 eV (77%) too low, the 5 splittings on the surface 0.29 eV (31%) too low and the 3 recombinations 0.28 eV (22%) too high. In rev-vdW-DF2, 29 differences between them of over 0.2 eV (0.87 on average) were 58% off, and 86% had the right sign. So rev-vdW-DF2 missed our pass mark (0.2 eV and 25%, with differences under 50% off and 85% right in sign). RPBE met it. Trends between faces are barely tested. No measured case had a halogen, a precursor or a large ligand, or was on Mo or a silicide.", "Against 9 binding energies of H, O and small molecules on Ru, Rh and Ir, derived from measurements, the mean absolute error was 0.33 eV (29% of the mean size) in rev-vdW-DF2, 0.49 (43%) in r²SCAN+rVV10, 0.33 (29%) in optB88-vdW and 0.29 (25%) in RPBE. In rev-vdW-DF2, all of them were too strong. RPBE's error is mostly that of NH₃ and two alkanes, which it binds too weakly or not at all. In rev-vdW-DF2, 7 differences between them of over 0.2 eV (0.61 on average) were 25% off, and 100% had the right sign. So rev-vdW-DF2 missed our pass mark (0.2 eV and 25%, with differences under 50% off and 85% right in sign). Trends between faces are barely tested. No measured case had a halogen, a precursor or a large ligand, or was on Mo or a compound."], "this_network": {"fragments": 69, "steps": {"with a saddle": 99, "with an estimated top": 1}, "layers": 12}, "how_steps_are_given": "Each functional's list is the reaction energy and the barrier (electronic, in eV), and log10 of the rate constant per second at 200, 300 and 400 °C. All are for the bare face, and count from reactants that lie apart, so crowding changes them. A rate is the constant times each reactant's coverage, and a landing's is for one site at its dose's pressure. The bonds and the prefactor are rev-vdW-DF2's, and the prefactor goes with the electronic barrier at 300 °C. The lists of fastest steps rank only scissions, chosen transfers and desorption, and not additions or most other reverse steps, which may be faster.", "cycle": {"simulation": "rev-vdW-DF2's at 75 °C", "outcome": "growth; the deposit rises steeply with a longer dose of [Cu(iPr-amd)]2, to several layers", "its last cycle's balance for each Cu atom, to two figures, without traces but with side reactions, which an endless supply of gas can make huge": "0.5 [Cu(iPr-amd)]2(g) + 0.046 H2(g) → Cu(s) + 0.55 HiPr-amd(g) + 0.45 CH3CH(CH3)NC(CH3)NC(CH3)CH3(g)", "route": "One closed route along that cycle's net flows, for one unit of Cu. Others run beside it, so its net reaction needn't be the balance. On balance this route takes up no H2.", "net": {"reaction": "1/2 [Cu(iPr-amd)]2(g) → Cu(s) + 1/2 HiPr-amd(g) + 1/2 CH3CH(CH3)NC(CH3)NC(CH3)CH3(g)", "electronic energy, and free energy at 200, 300 and 400 °C with each gas at 1 bar, in eV": {"rev-vdW-DF2": [-0.09, -0.66, -0.77, -0.88], "r²SCAN+rVV10": [-0.15, -0.72, -0.83, -0.95], "optB88-vdW": [-0.02, -0.59, -0.7, -0.81], "RPBE": [-0.32, -0.89, -1.0, -1.11]}, "agreement": "The functionals agree on the sign at 300 °C, where they differ by up to 0.30 eV, or 36% of its mean size.", "by_other_methods": {"about": "Enthalpy at 298 K, partly from measurement. The gases and the solid's free atoms are in each method, in Gaussians, with rev-vdW-DF2's vibrations. The atoms condense by their elements' measured enthalpies of sublimation (CRC Handbook, 2000), and a compound forms from its elements in rev-vdW-DF2. It has no spin–orbit coupling, whose lowering of a heavy atom would put deposition further downhill. No rate or simulation uses it. Against the tabulated enthalpies of 12 reductions of gaseous halides and oxides by H₂, the mean absolute error was 0.46 eV (20% of the mean size) in ωB97M-V, 0.55 (23%) in ωB97M(2) and 0.35 (15%) in CCSD(T). So ωB97M-V missed our pass mark (0.5 eV and 15%). On the 26 reactions by which the slabs' methods were checked, the mean absolute error was 0.72 eV (21% of the mean size) in ωB97M-V, 0.85 (25%) in ωB97M(2) and 0.32 (9.4%) in CCSD(T). On the 3 that burn ligands, the mean absolute error was 1.68 eV (2.7% of the mean size) in ωB97M-V, 1.68 (2.7%) in ωB97M(2) and 0.32 (2.1%) in CCSD(T) (on the 1 that gave a value). No scored case had Rh or Ir.", "enthalpy_at_25_°C_eV": {"ωB97M-V": -0.06, "ωB97M(2)": 0.32}}}, "doses": [{"dose": "[Cu(iPr-amd)]2", "sum": "1/2 [Cu(iPr-amd)]2(g) → Cu(s) + 1/2 HiPr-amd(g) + 1/2 CH3CH(CH3)NC(CH3)NC(CH3)CH3(g)", "steps": [{"step": "[Cu(iPr-amd)]2(g) → 2 Cu(iPr-amd)*", "times": "1/2", "rev-vdW-DF2": [-1.48, 0.0, 3.6, 3.6, 3.5], "r²SCAN+rVV10": [-2.2, 0.0, 3.6, 3.6, 3.5], "optB88-vdW": [-1.76, 0.0, 3.6, 3.6, 3.5], "RPBE": [1.19, 1.19, -14.8, -12.5, -10.8]}, {"step": "Cu(iPr-amd)* → Cu* + iPr-amd*", "rev-vdW-DF2": [0.18, 0.39, 8.2, 8.9, 9.4], "r²SCAN+rVV10": [0.2, 0.37, 8.4, 9.0, 9.5], "optB88-vdW": [0.2, 0.4, 8.0, 8.8, 9.3], "RPBE": [0.36, 0.73, 4.5, 5.8, 6.8], "bonds_at_the_saddle": "Cu–N 3.59 Å", "log10_prefactor": 12.3}, {"step": "iPr-amd* → CH3CH(CH3)NC(CH3)NC(CH3)CH3* + H*", "times": "1/2", "rev-vdW-DF2": [0.65, 1.07, 3.3, 5.0, 6.3], "r²SCAN+rVV10": [0.49, 1.08, 3.2, 5.0, 6.2], "optB88-vdW": [0.74, 1.12, 2.8, 4.6, 5.9], "RPBE": [0.98, 1.2, 2.0, 3.9, 5.3], "bonds_at_the_saddle": "C–H 1.86 Å", "log10_prefactor": 14.5}, {"step": "iPr-amd* + H* → HiPr-amd*", "times": "1/2", "rev-vdW-DF2": [-0.19, 0.75, 5.6, 7.0, 8.0], "r²SCAN+rVV10": [0.04, 0.89, 4.2, 5.8, 7.0], "optB88-vdW": [-0.23, 0.8, 5.2, 6.6, 7.7], "RPBE": [-0.55, 0.78, 5.4, 6.8, 7.8], "bonds_at_the_saddle": "N–H 1.54 Å", "log10_prefactor": 13.6}, {"step": "HiPr-amd* → HiPr-amd(g)", "times": "1/2", "rev-vdW-DF2": [1.07, 1.07, 7.7, 9.5, 10.8], "r²SCAN+rVV10": [1.36, 1.36, 4.6, 6.9, 8.6], "optB88-vdW": [1.24, 1.24, 5.8, 8.0, 9.5], "RPBE": [-0.47, 0.0, 13.0, 13.1, 13.1], "log10_prefactor": 18.9}, {"step": "CH3CH(CH3)NC(CH3)NC(CH3)CH3* → CH3CH(CH3)NC(CH3)NC(CH3)CH3(g)", "times": "1/2", "rev-vdW-DF2": [1.03, 1.03, 9.4, 11.2, 12.4], "r²SCAN+rVV10": [1.54, 1.54, 3.9, 6.7, 8.6], "optB88-vdW": [1.11, 1.11, 8.5, 10.5, 11.8], "RPBE": [-1.11, 0.0, 13.0, 13.1, 13.1], "log10_prefactor": 20.2}, {"step": "Cu* → Cu(s)", "reaction_energy_eV": {"rev-vdW-DF2": -0.81, "r²SCAN+rVV10": -0.97, "optB88-vdW": -0.76, "RPBE": -0.7}}]}]}, "competing_reactions": {"fastest_steps_of_each_reactant_and_ligand": {"Cu(iPr-amd)*": [{"step": "Cu(iPr-amd)* → Cu* + iPr-amd*", "values": "as above"}, {"step": "Cu(iPr-amd)* → Cu(CH3CH(CH3)NC(CH3)NC(CH3)CH3)* + H*", "rev-vdW-DF2": [-0.06, 0.79, 6.9, 8.1, 8.9], "r²SCAN+rVV10": [-0.04, 0.82, 6.5, 7.8, 8.6], "optB88-vdW": [-0.01, 0.83, 6.4, 7.6, 8.5], "RPBE": [-0.53, 0.73, 7.5, 8.6, 9.3], "bonds_at_the_saddle": "C–H 1.62 Å", "log10_prefactor": 15.0}, {"step": "Cu(iPr-amd)* + H* → Cu* + HiPr-amd*", "note": "Its top is the highest of several saddles.", "rev-vdW-DF2": [-0.01, 0.77, 5.3, 6.7, 7.6], "r²SCAN+rVV10": [0.24, 0.88, 4.1, 5.6, 6.8], "optB88-vdW": [-0.03, 0.81, 4.8, 6.3, 7.3], "RPBE": [-0.19, 0.99, 2.9, 4.7, 6.0], "bonds_at_the_saddle": "Cu–N 1.99 Å, N–H 1.62 Å", "log10_prefactor": 13.4}, {"step": "Cu(iPr-amd)* → Cu(iPr-amd)(g)", "rev-vdW-DF2": [2.94, 2.94, -11.4, -6.1, -2.4], "r²SCAN+rVV10": [3.56, 3.56, -18.1, -11.6, -7.1], "optB88-vdW": [3.12, 3.12, -13.3, -7.7, -3.8], "RPBE": [1.17, 1.17, 7.4, 9.4, 10.8], "log10_prefactor": 19.7}], "H2*": [{"step": "H2* → H2(g)", "rev-vdW-DF2": [0.04, 0.04, 11.2, 11.1, 11.0], "r²SCAN+rVV10": [0.05, 0.05, 11.1, 11.1, 11.0], "optB88-vdW": [0.05, 0.05, 11.1, 11.0, 11.0], "RPBE": [-0.02, 0.0, 11.9, 11.6, 11.5], "log10_prefactor": 11.4}, {"step": "H2* → 2 H*", "rev-vdW-DF2": [-0.37, 0.55, 4.8, 5.6, 6.2], "r²SCAN+rVV10": [-0.67, 0.33, 7.1, 7.5, 7.7], "optB88-vdW": [-0.27, 0.67, 3.5, 4.6, 5.3], "RPBE": [-0.19, 0.75, 2.7, 3.9, 4.7], "bonds_at_the_saddle": "H–H 1.00 Å", "log10_prefactor": 10.4}], "iPr-amd*": [{"step": "iPr-amd* → CH3CH(CH3)NC(CH3)NC(CH3)CH3* + H*", "values": "as above"}]}, "the_precursor_alone": {"about": "One dose and purge of the precursor on the clean face at 400 °C, in rev-vdW-DF2's simulation.", "gases_given_off_less_taken_up_per_nm2": {"CH3CH(CH3)NC(CH3)NC(CH3)CH3(g)": 18000, "[Cu(iPr-amd)]2(g)": -10000, "H2(g)": 7600, "HiPr-amd(g)": 2800, "CH3CN(g)": 0.072, "CH3CCH(g)": 0.026, "CH4(g)": 0.018}, "left_on_each_nm2": {}, "one_of_its_routes": "[Cu(iPr-amd)]2(g) → 2 Cu(s) + 2 CH3CH(CH3)NC(CH3)NC(CH3)CH3(g) + H2(g)", "steps": [{"step": "[Cu(iPr-amd)]2(g) → 2 Cu(iPr-amd)*", "values": "as above"}, {"step": "Cu(iPr-amd)* → Cu* + iPr-amd*", "times": "2", "values": "as above"}, {"step": "iPr-amd* → CH3CH(CH3)NC(CH3)NC(CH3)CH3* + H*", "times": "2", "values": "as above"}, {"step": "CH3CH(CH3)NC(CH3)NC(CH3)CH3* → CH3CH(CH3)NC(CH3)NC(CH3)CH3(g)", "times": "2", "values": "as above"}, {"step": "2 H* → H2*", "rev-vdW-DF2": [0.37, 0.91, 4.5, 6.2, 7.4], "r²SCAN+rVV10": [0.67, 1.01, 3.6, 5.4, 6.7], "optB88-vdW": [0.27, 0.94, 4.3, 6.0, 7.2], "RPBE": [0.19, 0.94, 4.3, 6.0, 7.2], "bonds_at_the_saddle": "H–H 1.00 Å", "log10_prefactor": 14.2}, {"step": "H2* → H2(g)", "values": "as above"}, {"step": "Cu* → Cu(s)", "times": "2", "values": "as above"}]}, "by_thermodynamics": {"about": "Each reactant's most favourable overall reaction by itself or with the film, whatever its rate, among the calculated solids and this network's gases, by rev-vdW-DF2's free energy at 300 °C.", "[Cu(iPr-amd)]2": {"reaction": "[Cu(iPr-amd)]2(g) → 2 Cu(s) + 15/2 C(s) + 2 N2(g) + 17/2 CH4(g)", "electronic energy, and free energy at 200, 300 and 400 °C with each gas at 1 bar, in eV": {"rev-vdW-DF2": [-4.0, -11.11, -12.42, -13.7], "r²SCAN+rVV10": [-4.18, -11.29, -12.59, -13.87], "optB88-vdW": [-4.13, -11.24, -12.54, -13.82], "RPBE": [-5.37, -12.48, -13.78, -15.06]}, "agreement": "The functionals agree on the sign at 300 °C, where they differ by up to 1.36 eV, or 11% of its mean size."}, "H2": "none"}, "decomposition_in_the_gas": {"method": "Single points in Gaussian bases in our DFT code, on PBE0-D3(BJ) structures, for the single steps that a search with the learned potential OrbMol-v2 found likeliest. Saddles have transition-state theory's rates, and bonds that break without one a ceiling, from rejoining at every collision. The rates are for 10 Pa of the vapour in 100 Pa of N2, and are forward ones alone, so less is lost where the products rejoin. Surfaces, chains and routes of several steps aren't counted, and can be far faster. Against 5 measured rates of silanes' and aluminium alkyls' eliminations at high pressure, the rates were off by a mean factor of 18.1 in ωB97M-V, 19.8 in PBE0-D3(BJ) and 86.0 in r²SCAN-D4. As free-energy barriers, in ωB97M-V, 8 differences between them of over 0.2 eV (0.68 on average) were 29% off, and 100% had the right sign. So ωB97M-V missed our pass mark (tenfold, with differences under 50% off and 85% right in sign). No transition metal's rate was checked, nor the slowing at low pressure. These rates aren't in the simulation.", "[Cu(iPr-amd)]2": {"fastest_at_400_°C": "Cu(iPr-amd) → CuH + CH3CH(CH3)NC(CH3)NC(CH3)CH3", "doubts": ["These are the rates of the route through single Cu(iPr-amd) alone, and neither the vapour's rate nor a ceiling on it: at 300 °C it's mostly oligomers, which may decompose far faster by themselves."], "log10 of the calculated channels' forward rate per second at 200, 300 and 400 °C": {"ωB97M-V": [-9.6, -4.2, -0.9], "PBE0-D3(BJ)": [-11.1, -5.0, -1.5], "r²SCAN-D4": [-12.3, -6.6, -3.1], "ωB97M(2)": [-13.4, -6.9, -2.8]}, "notes_on_the_results": {"doubts": ["The splitting of Cu2(iPr-amd)2 isn't counted as decomposition. In ωB97M-V, under 0.1% of the formula units in 10 Pa are single Cu(iPr-amd) at 100 °C, and under 0.1% at 400 °C. The total lacks their reactions with each other, and the oligomers' own channels."]}}, "H2": {"fastest_at_400_°C": "H2 → 2 H", "log10 of a ceiling on the calculated channels' forward rate per second at 200, 300 and 400 °C": {"ωB97M-V": [-39.8, -31.6, -25.8], "PBE0-D3(BJ)": [-38.0, -30.1, -24.5], "r²SCAN-D4": [-39.4, -31.3, -25.6], "ωB97M(2)": [-39.8, -31.6, -25.8], "CCSD(T)": [-40.2, -31.9, -26.1]}}}}, "simulated_growth": {"about": "Simulated every 25 °C. Growth is the metal's atoms a nm² in the last cycle, and counts from 0.15. It's unlimited, as in chemical vapour deposition, if it's over 30 or if a dose of the precursor by itself still deposits over a quarter as much after 200 to 1,900 s of it, on the shared steps, which lack any traps or routes that this cycle's add. That deposit may then still be changing, by tenfold or more. What one reactant deposits otherwise is named at about that share, and etching is a net loss of the metal. Such rates assume an endless supply of gas. Self-limited growth needn't be saturated, since the cycle may clear the residues that stop a reactant by itself. A window is where growth is self-limited, the metal's share of the deposit is within 9 at.% of the film's, the precursor doesn't go on depositing with its residues, and no foreign solid is named. One is named only if it's favoured at the end of every dose (in unlimited growth, of the precursor's), among the elements and the incomplete set of compounds, nearly all binary, that were calculated. The face also has to hold over one atom a nm² of each of its foreign elements, even if only in whole ligands, so a solid may be favoured within a window too. Of several, the one that gains most for each of its atoms is named, though another may be more stable. Wherever growth passed those tests as self-limited, up to five cycles were also run with the precursor's dose 100 times as long, and likewise with that of any co-reactant with Al or Zn. The precursor's part of a deposit is its metal, and that co-reactant's is all the rest. Unless that part was then under 4.5 atoms a nm², or under 7.5 times the usual growth, whole runs followed with the dose 10 and 100 times as long, and one that swings gives its mean. A rise from one length to the next is steep if each usual dose's length adds over 0.15 atoms a nm², and over a quarter of the usual growth. Growth doesn't count as self-limited where that part passes 45 atoms a nm² (80 for the precursor on a metal, with a co-reactant of Si or B, or with one of Al or Zn where the precursor alone deposits under 0.15) with or after a steep rise, even if it then levels off. Where the hundredfold dose gave under 45, but over 13.5 and over 22.5 times the usual growth, a dose 1,000 times as long was run too, which counts only if its own rise is steep. All those runs start from the clean face, which a longer dose can poison sooner, so a rise can be missed. The amounts are given up to 400 °C, and not for the further runs. All four functionals put every checked deposition from a halide, a carbonyl or RuO4 too far uphill, by about half of its enthalpy's mean size, so a lack of growth, or etching, may be false even where they agree.", "doubt": "As the precursor lands, a ligand already lets go of much of its hold on the metal, so its binding includes that, and its first barriers aren't those of the whole molecule. Whether a search finds such a form is partly chance, and can make similar precursors' binding differ by over 2 eV. The precursor's carbon has no sink in the model's main runs, so any that stays shuts the face, and limits the growth by assumption. A lack of deposition by the precursor alone, or a window's upper end, is therefore no sign that it's stable. In the other limit, if its carbon can also become graphite with no barrier, which may be too easy, the precursor alone first goes on depositing at 50 °C in rev-vdW-DF2. Only bare C atoms and chains become graphite, so any other fragments can jam the face, and delay that by over 100 K.", "rev-vdW-DF2": {"outcomes": {"50 °C": "unlimited growth", "75 °C": "growth; the deposit rises steeply with a longer dose of [Cu(iPr-amd)]2, to several layers", "100 to 300 °C": "unlimited growth", "325 to 650 °C": "unlimited growth, with solid C favoured"}, "°C": [100, 150, 200, 250, 300, 350, 400], "Cu in a cycle": [40, 100, 250, 1200, 4300, 12000, 21000], "Cu from the precursor alone, with no sink for its carbon": [5.0, 32, 250, 1200, 4300, 12000, 21000], "Cu from the precursor alone, if its residues can form solids, and its carbon graphite, with no barrier": [5.0, 32, 250, 1200, 4300, 12000, 21000], "atoms a nm² in a cycle with longer doses of [Cu(iPr-amd)]2": {"75 °C": {"times as long": [1, 10, 100], "Cu": [8.1, 44, 75]}}, "C left in broken ligands by its first dose": [4.0, 13, 1.1, 0.5, 0.12, 0.018, 0.015]}, "r²SCAN+rVV10": {"outcomes": {"50 °C": "growth; the deposit rises steeply with a longer dose of [Cu(iPr-amd)]2, to several layers", "75 to 275 °C": "unlimited growth", "300 to 650 °C": "unlimited growth, with solid C favoured"}, "°C": [100, 150, 200, 250, 300, 350, 400], "Cu in a cycle": [16, 700, 6000, 31000, 110000, 210000, 200000], "Cu from the precursor alone, with no sink for its carbon": [5.7, 550, 5900, 31000, 110000, 210000, 200000], "Cu from the precursor alone, if its residues can form solids, and its carbon graphite, with no barrier": [5.7, 550, 5900, 31000, 110000, 210000, 200000], "atoms a nm² in a cycle with longer doses of [Cu(iPr-amd)]2": {"50 °C": {"times as long": [1, 10, 100], "Cu": [3.6, 13, 76]}}, "C left in broken ligands by its first dose": [11, 10, 10, 10, 4.0, 2.3, 2.2]}, "optB88-vdW": {"outcomes": {"50 to 350 °C": "unlimited growth", "375 to 650 °C": "unlimited growth, with solid C favoured"}, "°C": [100, 150, 200, 250, 300, 350, 400], "Cu in a cycle": [14, 170, 440, 2200, 8400, 24000, 55000], "Cu from the precursor alone, with no sink for its carbon": [11, 61, 430, 2200, 8400, 24000, 55000], "Cu from the precursor alone, if its residues can form solids, and its carbon graphite, with no barrier": [11, 61, 430, 2200, 8400, 24000, 55000], "C left in broken ligands by its first dose": [2.7, 9.6, 1.2, 0.52, 0.43, 0.065, 0.022]}, "RPBE": {"outcomes": {"50 to 650 °C": "no growth of Cu"}, "°C": [100, 150, 200, 250, 300, 350, 400], "Cu in a cycle": [0, 0, 0, 0, 0, 0, 0], "Cu from the precursor alone, with no sink for its carbon": [0, 0, 0, 0, 0, 0, 0], "Cu from the precursor alone, if its residues can form solids, and its carbon graphite, with no barrier": [0, 0, 0, 0, 0, 0, 0], "C left in broken ligands by its first dose": [0, 0, 0, 0, 0.013, 0.092, 0.44], "at_400_°C_where_the_cycles_give_no_growth": {"left_on_each_nm2": {}, "most_limiting_step": "Cu(iPr-amd)* → Cu* + iPr-amd*, in the dose and purge of [Cu(iPr-amd)]2. Its barrier on the bare face is 0.73 eV. Made ten times faster both ways, it raises the growth a few cycles later from 0.00011 to 0.00051, the most of 6 tried that pile up no residue. Over the last 20 of 200 more cycles the mean growth is 0.00051 with that haste, and 0.00011 without. It makes a bare adatom, which real growth may not need."}}, "rev-vdW-DF2, if every adsorbate crowds every other": {"50 to 325 °C": "unlimited growth", "350 to 650 °C": "unlimited growth, with solid C favoured"}}, "one_simulated_cycle": {"about": "Cycle 36 of rev-vdW-DF2's simulation at 75 °C, on each nm². Only the largest amounts are given.", "doses": [{"dose": "[Cu(iPr-amd)]2", "gases_given_off_less_taken_up": {"HiPr-amd(g)": 4.3, "[Cu(iPr-amd)]2(g)": -4.0, "CH3CH(CH3)NC(CH3)NC(CH3)CH3(g)": 3.4}, "left_after_its_purge": {"CH3CH(CH3)NC(CH3)NC(CH2)CH3*": 0.2, "Cu(CH3CH(CH3)NC(CH3)NC(CH3)CH3)*": 0.13, "CH3CH(CH3)NC(CH3)NC(CH2)CH2*": 0.12}}, {"dose": "H2", "gases_given_off_less_taken_up": {"H2(g)": -0.38, "CH3CH(CH3)NC(CH3)NC(CH3)CH3(g)": 0.24, "HiPr-amd(g)": 0.13}, "left_after_its_purge": {"Cu(CH3CH(CH3)NC(CH3)NC(CH3)CH3)*": 0.084, "H*": 0.06}}]}, "simulated_window_up_to_400_°C": {"rev-vdW-DF2": "none", "r²SCAN+rVV10": "none", "optB88-vdW": "none", "RPBE": "none", "agreement": "No functional has one.", "rev-vdW-DF2, if every adsorbate crowds every other": "none"}}